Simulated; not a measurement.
{"formula": "HfRhAu", "space_group": "I4mm", "property": "orbital make-up of the electronic states", "method": {"name": "r²SCAN, with Löwdin's projections of the states", "program": "our DFT code", "known_error": "In our tests on 61 crystals, our DFT code and VASP agreed within 0.05 eV on a centre and 1 point on a share nine times in ten, but another choice of orbitals often changes a share by 10 to 60% of itself, and typically moves a centre by 0.1 eV, or by 0.3 for an early metal's d and 0.7 for a metal's p."}, "notes": ["Our DFT code projects the states on free atoms' orbitals, made orthogonal by Löwdin's method, and our own script averages over energy, so counts and shares are approximate.", "A shell's centre is the mean energy of the middle 80% of its filled states, over all its element's atoms, and its marks are the means around their 10% and 90% points. Its count includes its share of the bonds, so a formally empty shell has one too.", "Energies are from the Fermi level, and states are counted down to −12 eV, or −17 for Hf 5d. A shell may have gaps between its marks, so its centre is a mean and needn't be a level. Weight in a distant band can pull a mark far out, and the centre too.", "Densities of states are of both spins, and are converged to about 5%, except beside narrow peaks and in dips. Those at the Fermi level are averaged over about 0.1 eV, so beside a steep edge they take in its tail.", "The rest of the states lies in shells that aren't named, such as most elements' outer s, or in no orbital, as between the atoms. Most metals' empty p shells aren't projected on, so their neighbours' counts and shares take in part of that weight.", "These states are calculated without spin–orbit coupling, which would split Au 5d and Hf 5d."], "values": {"filled_shells": {"Hf 5d": {"electrons_per_atom": 2.9, "centre_eV": -2.79, "lower_mark_eV": -5.8, "upper_mark_eV": -0.4}, "Rh 4d": {"electrons_per_atom": 8.4, "centre_eV": -2.24, "lower_mark_eV": -4.5, "upper_mark_eV": -0.9}, "Au 5d": {"electrons_per_atom": 9.5, "centre_eV": -4.95, "lower_mark_eV": -5.9, "upper_mark_eV": -2.6}}, "states_at_the_fermi_level_per_eV_per_atom": 0.67, "mean_states_per_eV_per_atom_in_ranges_from_the_fermi_level": {"−1.5 to 0 eV": 0.88, "−0.3 to 0 eV": 0.62, "0 to 0.3 eV": 0.46, "0 to 1.5 eV": 0.35}, "shares_at_the_fermi_level_percent": {"Hf 5d": 37, "Rh 4d": 36, "Au 5d": 2, "the rest": 25}, "states_at_the_fermi_level_per_eV_per_atom_of_its_element": {"Hf 5d": 0.75, "Rh 4d": 0.72, "Au 5d": 0.044}}, "structure": {"cell": {"a": 3.405, "c": 8.925}, "sites": [["Hf", "2a", 0, 0, 0], ["Rh", "2a", 0, 0, 0.3557], ["Au", "2a", 0, 0, 0.675]], "relaxed_in": "r²SCAN", "starting_structure": "a calculated one from the Open Quantum Materials Database"}, "ground_state": {"method": "r²SCAN", "program": "our DFT code", "energy_above_hull_meV_per_atom": 37, "magnetic_order": "none"}, "notes_on_the_results": {"notes": ["Within 1.5 eV of the Fermi level the density of states, per eV and atom and averaged over about 0.1 eV, is highest (1.84) at the lower end of that range. Within 1.5 eV of the Fermi level it is lowest (0.26) at +1.45 eV."]}, "run_times": {"this_property": ["Our DFT code, r²SCAN single point with density of states (3 atoms, 11×11×11 k-mesh, 21×21×21 k-mesh for the density of states): 62 s on 4 vCPUs (Intel Xeon)."]}}